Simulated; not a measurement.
{"formula": "YRuPdSi2", "space_group": "I-4m2", "property": "relaxed structure and formation energy", "method": {"name": "r²SCAN", "program": "dft", "known_error": "On alloys and other crystals with few anions or none in our tests, it missed measured formation enthalpies by 0.05 eV per atom and volumes by 1.5% on average. Its competing phases and elements may have used any of our builds. Put on one zero, their energies agreed within 0.13 meV per atom in nine of ten, but about one magnetic run in fifty ended in another state."}, "notes": ["A learned potential took the relaxation's first steps, and DFT finished it. No distortion of lower symmetry was looked for, except any that an order of spins or orbitals brings, so the crystal may be unstable against one.", "The hull is built from a list of measured and predicted phases of these elements, in the same method. Most of those were relaxed by a learned potential and then loosely by DFT, which in a few left the potential's cell as it was.", "In our tests the cohesive energies of 22 transition metals missed by 0.4 eV per atom on average, and a compound carries its elements' errors in proportion.", "The states at the Fermi level are averaged over about 0.1 eV.", "Our list of phases has no other structure of this formula, so none was compared."], "structure": {"cell": {"a": 4.058, "c": 10.036}, "sites": [["Y", "2a", 0, 0, 0], ["Ru", "2c", 0, 0.5, 0.25], ["Pd", "2d", 0, 0.5, 0.75], ["Si", "4e", 0, 0, 0.3789]], "relaxed_in": "r²SCAN", "before_relaxation": {"source": "a calculated one from the Open Quantum Materials Database", "space_group": "I-4m2", "cell": {"a": 4.074, "c": 10.066}, "sites": [["Y", "2a", 0, 0, 0], ["Ru", "2c", 0, 0.5, 0.25], ["Pd", "2d", 0, 0.5, 0.75], ["Si", "4e", 0, 0, 0.3804]]}}, "values": {"formation_energy_eV_per_atom": -0.96, "energy_above_hull_meV_per_atom": 13, "cohesive_energy_eV_per_atom": 5.73, "band_gap_eV": 0.0, "states_at_fermi_level_per_eV_per_atom": 0.47, "unenhanced_sommerfeld_coefficient_mJ_per_K2_per_mol_of_atoms": 1.1, "density_g_per_cm3": 7.08, "volume_Å3_per_atom": 16.53, "magnetic_order": "none", "dimensions_of_bonding": 3, "is_polar": false, "nearest_neighbours_Å": {"Pd–Si": 2.41, "Ru–Si": 2.41, "Y–Si": 3.12}, "neighbours": {"Y": "8 Si at 3.12 Å, 4 Ru at 3.23 Å and 4 Pd at 3.23 Å", "Ru": "4 Si at 2.41 Å, 4 Pd at 2.87 Å and 4 Y at 3.23 Å", "Pd": "4 Si at 2.41 Å, 4 Ru at 2.87 Å and 4 Y at 3.23 Å", "Si": "2 Ru at 2.41 Å, 2 Pd at 2.41 Å, 1 Si at 2.43 Å and 4 Y at 3.12 Å"}, "lowest_mixture_of_other_formulas": [{"formula": "YPd2Si2", "space_group": "I4/mmm", "share_of_atoms": 0.5, "formation_energy_eV_per_atom": -0.976, "structure_is_from": "the Materials Project"}, {"formula": "YRu2Si2", "space_group": "I4/mmm", "share_of_atoms": 0.5, "formation_energy_eV_per_atom": -0.97, "structure_is_from": "the Materials Project"}], "energy_above_that_mixture_meV_per_atom": 13}, "notes_on_the_results": {"notes": ["The formation energy is relative to hcp Y (ferromagnetic in r²SCAN, unlike the real metal; the moments lower that metal by about 40 meV per Y atom), hcp Ru, fcc Pd (ferromagnetic in r²SCAN, unlike the real metal; the moments lower that metal by about 10 meV per Pd atom) and diamond Si.", "No lower state came from starting with parallel or opposed spins."]}, "run_times": {"relaxation_and_ground_state": ["The learned potential PET-MAD, first guess at the structure, which DFT may not use (5 atoms): 19 s on 4 vCPUs (Intel Xeon).", "r²SCAN single point, 10 runs: from 4 s (5 atoms, 400 k-points, light settings) to 13 s (5 atoms, 1,125 k-points) on 4 vCPUs (AMD EPYC), summing to 69 s.", "r²SCAN single point (10 atoms, 288 k-points, spin-polarised, light settings): 11 s on 16 vCPUs (AMD EPYC).", "r²SCAN relaxation (5 atoms, 512 k-points, 6 steps): 9 s on 4 vCPUs (AMD EPYC).", "r²SCAN single point with band energies (5 atoms, 512 k-points, bands at 284 k-points): 16 s on 4 vCPUs (AMD EPYC).", "Together these used 10 vCPU-minutes."]}}